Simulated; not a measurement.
{"series": "Core levels after adsorption of the hydrogen halides on bare C54-TiSi₂(001)", "what_changes": "the halogen", "about": "These values are gathered from the members' own records, and the series may have further members that aren't given here. A pair of members is compared in the methods that have both. The methods disagree on it if two put it in opposite orders, each by more than any stated margin, and it's otherwise too close to tell if one is within that margin. Signs are counted likewise. A percentage is null where the mean size is within the margin. Agreement between methods doesn't show that they're right.", "quantities": [{"quantity": "shift of the named atom's line from the free molecule's, in eV", "methods_and_checks": ["Plane-wave PAW DFT in VASP 6.6.1, as the difference of total energies with and without a core hole, corrected on a surface for the hole's periodic images. Each functional takes the same structure, which r²SCAN+rVV10 in our DFT code relaxed, mostly from a learned potential's proposal. Each element's binding energies are tied to one measured line, so the functionals' agreement on their size shows little, and it's their changes between members that test them. The runs have a frozen core, and on our test molecules r²SCAN's 2p shifts of Al, Si, P and S were on average 6 to 7% larger than all-electron PySCF's, by up to 0.6 eV, and some metals' were off by as large a share or more. A small shift whose initial- and final-state parts nearly cancel can be off by a larger one. A member with unlike atoms of an element gives the sort that its note names. Unless the quantity names an element, that atom can be of another element from one member to the next, as the one that binds comes first. Outside metals each face has its own zero, its vacuum level, so a change of binding energy between faces includes that of their potentials, and spectra wouldn't show it as it stands. Members can differ in their site and coverage, and their own records have the known errors."], "members": [{"member": "HF", "note": "1s of F in HF, bonded to H, and to Ti of the surface; counted from free HF's F bonded to H; its sort is unchecked against measurements", "r²SCAN": -3.77, "RPBE": -4.02, "PBEsol": -3.79}, {"member": "HCl", "note": "2p3/2 of Cl in HCl, bonded to H, and to Ti of the surface; counted from free HCl's Cl bonded to H; its sort is unchecked against measurements", "r²SCAN": -2.47, "RPBE": -2.69, "PBEsol": -2.5}, {"member": "HBr", "note": "3d5/2 of Br in HBr, bonded to H, and to Ti of the surface; counted from free HBr's Br bonded to H; its sort is unchecked against measurements", "r²SCAN": -2.46, "RPBE": -2.65, "PBEsol": -2.47}], "agreement": {"margin": 0.1, "all methods": {"on_each_member's_sign": {"agree": 3, "disagree": 0}, "on_each_pair's_order": {"agree": 2, "disagree": 0, "too_close_to_tell": 1}}, "RPBE against r²SCAN": {"on_each_member's_sign": {"agree": 3, "disagree": 0}, "on_each_pair's_order": {"agree": 2, "disagree": 0, "too_close_to_tell": 1}, "mean_difference": -0.22, "mean_absolute_difference_as_percent_of_the_mean_size": 7.6, "mean_absolute_difference_in_changes_between_members_as_percent_of_their_mean_size": 4.6}, "PBEsol against r²SCAN": {"on_each_member's_sign": {"agree": 3, "disagree": 0}, "on_each_pair's_order": {"agree": 2, "disagree": 0, "too_close_to_tell": 1}, "mean_difference": -0.02, "mean_absolute_difference_as_percent_of_the_mean_size": 0.7, "mean_absolute_difference_in_changes_between_members_as_percent_of_their_mean_size": 1.5}}}, {"quantity": "shift from the substrate's own line, of a surface atom that the species has changed, in eV", "methods_and_checks": ["Plane-wave PAW DFT in VASP 6.6.1, as the difference of total energies with and without a core hole, corrected on a surface for the hole's periodic images. Each functional takes the same structure, which r²SCAN+rVV10 in our DFT code relaxed, mostly from a learned potential's proposal. Each element's binding energies are tied to one measured line, so the functionals' agreement on their size shows little, and it's their changes between members that test them. The runs have a frozen core, and on our test molecules r²SCAN's 2p shifts of Al, Si, P and S were on average 6 to 7% larger than all-electron PySCF's, by up to 0.6 eV, and some metals' were off by as large a share or more. A small shift whose initial- and final-state parts nearly cancel can be off by a larger one. A member with unlike atoms of an element gives the sort that its note names. Unless the quantity names an element, that atom can be of another element from one member to the next, as the one that binds comes first. Outside metals each face has its own zero, its vacuum level, so a change of binding energy between faces includes that of their potentials, and spectra wouldn't show it as it stands. Members can differ in their site and coverage, and their own records have the known errors."], "members": [{"member": "HF", "note": "2p3/2 of surface Ti bonded to 8 Si, and to F of the species; its sort is unchecked against measurements", "r²SCAN": 0.65, "RPBE": 0.6, "PBEsol": 0.6}, {"member": "HCl", "note": "2p3/2 of surface Ti bonded to 8 Si, and to Cl of the species; its sort is unchecked against measurements", "r²SCAN": 0.53, "RPBE": 0.49, "PBEsol": 0.49}, {"member": "HBr", "note": "2p3/2 of surface Ti bonded to 8 Si, and to Br of the species; its sort is unchecked against measurements", "r²SCAN": 0.51, "RPBE": 0.47, "PBEsol": 0.48}], "agreement": {"margin": 0.1, "all methods": {"on_each_member's_sign": {"agree": 3, "disagree": 0}, "on_each_pair's_order": {"agree": 2, "disagree": 0, "too_close_to_tell": 1}}, "RPBE against r²SCAN": {"on_each_member's_sign": {"agree": 3, "disagree": 0}, "on_each_pair's_order": {"agree": 2, "disagree": 0, "too_close_to_tell": 1}, "mean_difference": -0.0433, "mean_absolute_difference_as_percent_of_the_mean_size": 7.7, "mean_absolute_difference_in_changes_between_members_as_percent_of_their_mean_size": null}, "PBEsol against r²SCAN": {"on_each_member's_sign": {"agree": 3, "disagree": 0}, "on_each_pair's_order": {"agree": 2, "disagree": 0, "too_close_to_tell": 1}, "mean_difference": -0.04, "mean_absolute_difference_as_percent_of_the_mean_size": 7.1, "mean_absolute_difference_in_changes_between_members_as_percent_of_their_mean_size": null}}}]}